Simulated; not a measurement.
{"property": "adsorption energy", "adsorbate": "GaEt3", "adsorbate_name": "triethylgallium", "adsorbate_formula": "C6H15Ga", "surface": "bare Ir(111)", "series": ["Adsorption of compounds of Ga on bare Ir(111), changing the ligands", "Adsorption of GaEt3 on the close-packed faces of bare metals, changing the metal"], "definition": "The energy of the slab with one adsorbate, less those of the relaxed clean slab and the free adsorbate, so that a negative one means binding. It has no zero-point, thermal or spin–orbit term.", "method": "Plane-wave PAW DFT in our DFT code, with a dipole correction and Gaussian smearing of 0.2 eV, extrapolated to none. r²SCAN+rVV10 relaxed the slabs at a cutoff of 570 eV with a shifted 2×2 mesh, and their energies are single points with a shifted 3×3 mesh. rev-vdW-DF2 and vdW-DF2 each relaxed the lowest structure and its references again, with no search of its own (so a looser form may be lower in it) and with the slab scaled to its own lattice, at 510 eV (570 for vdW-DF2). VASP 6.6.1 repeated the main single points at 600 eV, from two starts of the spins and with a free moment. Its slabs had real-space projectors, and each of their starts began with a rough run in RPBE. In at least one of VASP's single points the second start didn't finish, so the first was taken. The free adsorbate is in a box, at Γ with 0.01 eV of smearing, relaxed from a conformer that the learned potential OrbMol chose. Our DFT code's cutoffs are the middle of a smooth edge, and its single points have its search for lower electronic states. The slab's runs have no spin.", "slab": "The slab was cut from the bulk crystal, with 4 atomic layers. The lowest 2 are held at the bulk's places. Its cell has 64 Ir, and one adsorbate on one side, which is 0.98 per nm².", "search": "The learned potential PET-MAD with D3 and another learned potential proposed poses from 240 starts and 48 further moves. DFT took a few steps in 18 trials, and went on to relax 7. The search was for the whole molecule, and didn't look for its reactions, whose products may lie much lower. Starts were put in contact, so a barrier may lie between the gas and a structure here.", "known_errors": "Against 21 measured energies of atoms, CH₃, CO and NO on late transition metals, most at a higher coverage than ours, r²SCAN+rVV10 failed our check. It missed them by 0.55 eV on average (23% of their mean), always binding too strongly, and changes between like cases by 0.14 eV (38%). The other methods' errors in the energies were 20% in rev-vdW-DF2, 8% in vdW-DF2 and 8% in RPBE. For CO and NO alone r²SCAN+rVV10's error was 51%, and it put CO on another site on 4 of 5 metals where it is measured on top. None of those adsorbates had Ga. Against the RPA on its own structures, on Cu, Ru, Mo and TiN, r²SCAN+rVV10 bound molecules more strongly by 0.42 eV on average (44%, in 38 cases), and atoms and radicals by 0.45 eV (12%, in 17). rev-vdW-DF2 did so by 21% and 13%. In 70 random cases, two searches that were at least as thorough as this one differed by over 0.05 eV in five (by up to 1.2 eV, or about 50%), and in a sixth only one of them found a minimum with the molecule whole. So a lower structure is missed in a few per cent or more. In 25 cases, 1.3 to 2 times the area moved the energy by 0.02 eV on average (1%), and 0.19 at most. On ten metallic faces two more held layers moved CO's and O's energies by 0.06 eV on average (2%), and by 0.13 at most. ", "outcome": "No start stayed whole when DFT relaxed it, even one that began with no bond to the surface, so there is no value for the whole adsorbate. The rest is for the lowest product of those starts or of the same at other sites, which needn't be the lowest that there is.", "energy_of_that_product_eV": {"r²SCAN+rVV10": -3.81, "rev-vdW-DF2": -3.39, "r²SCAN+rVV10 in VASP": -3.8}, "in_r²SCAN+rVV10": {"geometry": {"about": "A bond here is a distance within 0.4 Å of the sum of two covalent radii, or 0.3 Å with H.", "binding": "It is split into C2H5Ga (bonded to the surface's Ir) and 2 × C2H5 (bonded to the surface's Ir). Within the adsorbate 2 Ga–C bonds opened.", "bonds_to_the_surface": {"adsorbate Ga (which had bonds to 3 C) to surface Ir": {"ang": [2.48, 2.51, 2.54], "bond_index_ICOBI": [0.51, 0.49, 0.45]}, "adsorbate C (which had bonds to 1 C, 2 H and 1 Ga) to surface Ir": {"ang": [2.12, 2.13], "bond_index_ICOBI": [0.67, 0.67]}}, "height_of_its_lowest_Ga_over_the_outermost_Ir_ang": 1.95, "its_most_changed_bonds_free_and_adsorbed_ang": {"Ga–C": [[1.971, 1.955]], "C–C": [[1.528, 1.514], [1.528, 1.517], [1.528, 1.528]]}, "largest_move_in_the_slab_but_for_H_ang": {"Ir": 0.16}, "shortest_distance_to_its_periodic_images_ang": 2.61}, "rVV10's_term_within_the_whole_eV": -0.93, "bader_charges_e": {"net_on_the_adsorbate's_atoms": 0.38, "at_its_closest_bonds_before_and_after": {"adsorbate Ga (which had bonds to 3 C)": [1.26, 0.91], "adsorbate C (which had bonds to 1 C, 2 H and 1 Ga)": [-0.36, -0.1], "surface Ir": [-0.07, -0.25]}}, "dipole_of_the_free_adsorbate_debye": 0.01, "work_function_clean_and_covered_eV": [5.63, 4.55], "d_band_centre_of_the_clean_site_from_the_fermi_level_eV": {"Ir": -2.32}, "other_relaxed_structures": [{"binding": "It is split into C2H5Ga (bonded to the surface's Ir) and 2 × C2H5 (bonded to the surface's Ir). Within the adsorbate 2 Ga–C bonds opened.", "energy_from_the_same_zero_eV": -3.17}], "structure": {"about": "In Å, from the slab's nearest atom, with z along the outward normal.", "cell_ang": [[10.844, 0.0, 0.0], [-5.422, 9.391, 0.0], [0.0, 0.0, 28.0]], "adsorbate": ["Ga -1.32 3.95 1.83", "C 1.17 -0.80 2.76", "C 0.00 -0.07 2.12", "H 1.23 -1.84 2.44", "H 2.13 -0.33 2.52", "H 1.06 -0.80 3.86", "H -0.94 -0.54 2.41", "H -0.03 0.97 2.45", "C -2.27 5.48 4.06", "C -1.49 4.20 3.76", "H -3.28 5.43 3.66", "H -2.33 5.66 5.13", "H -1.79 6.36 3.60", "H -0.47 4.24 4.17", "H -1.98 3.32 4.18", "C -3.69 1.22 2.88", "C -4.38 2.34 2.13", "H -4.07 0.24 2.59", "H -2.61 1.21 2.71", "H -3.85 1.33 3.96", "H -4.03 3.32 2.47", "H -5.45 2.31 2.32"], "nearest_atoms_of_the_slab": ["Ir 0.00 0.00 0.00", "Ir -4.11 2.34 0.02", "Ir 0.03 4.73 -0.10", "Ir -1.36 2.34 -0.10", "Ir -2.76 4.73 -0.11", "Ir 1.35 -2.35 -0.15", "Ir 2.71 0.01 -0.15", "Ir -6.81 2.36 -0.15", "Ir -2.72 0.00 -0.15", "Ir -5.44 0.00 -0.15", "Ir -1.38 -2.34 -0.14", "Ir 1.36 2.36 -0.13", "Ir -5.44 4.72 -0.14", "Ir -1.36 7.07 -0.13", "Ir -4.08 -2.34 -0.15"]}}, "as_the_other_functionals_relaxed_it": {"rev-vdW-DF2": {"lattice_longer_by_percent": 0.6, "bond_from_its_Ga_to_Ir_ang": 2.5}, "vdW-DF2": {"lattice_longer_by_percent": 4.0, "bond_from_its_Ga_to_Ir_ang": 2.54}}, "orbital_levels_from_the_vacuum_eV": {"about": "An empty level within 1.2 eV of the vacuum is left out.", "r²SCAN+rVV10": {"free_adsorbate": {"highest_filled": -5.84}}}, "runs_below": "They are those on the slab with its adsorbate, and any that ran out of memory. The references' had like inputs, and are left out with their warnings. The first steps were stopped after six on purpose, which our DFT code can call a failure.", "run_times": ["relaxations with a learned potential, and not DFT (86 atoms): 72 s on one shared H100.", "search for poses with the learned potential PET-MAD-S 1.6.0 and D3 (86 atoms): 1,141 s on 16 vCPUs (AMD EPYC).", "r²SCAN+rVV10 first steps from several poses in our DFT code, 6 runs (86 atoms): 257 to 2,675 s each on 8 vCPUs (AMD EPYC, Intel Xeon).", "r²SCAN+rVV10 relaxation in our DFT code, 7 runs (86 atoms): 98 to 3,641 s each on 8 vCPUs (AMD EPYC, Intel Xeon).", "r²SCAN+rVV10 single point in our DFT code, 2 runs (86 atoms): 819 to 1,256 s each on 8 vCPUs (AMD EPYC, Intel Xeon).", "rev-vdW-DF2 relaxation in our DFT code (86 atoms): 390 s on 8 vCPUs (AMD EPYC).", "rev-vdW-DF2 single point in our DFT code (86 atoms): 105 s on 8 vCPUs (AMD EPYC).", "vdW-DF2 relaxation in our DFT code (86 atoms): 650 s on 8 vCPUs (AMD EPYC).", "vdW-DF2 single point in our DFT code (86 atoms): 239 s on 8 vCPUs (Intel Xeon)."]}